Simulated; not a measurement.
{"material": "amorphous SiO₂/largely crystalline HfO₂ with an oxide layer of 50% Bi and 50% Ca", "family": "dipole layers between amorphous silica and largely crystalline hafnia", "design": {"dopant": "Ca", "codopant": "Bi", "share": 50}, "added_cations_1e14_per_cm2": {"Bi": 3.63, "Ca": 3.63}, "method": "Learned potentials made this structure. NEP89 quenched the two films, and PET-MAD relaxed them, and then, with every mass set to 25 u, melted the middle of the stack at 5000 K, held it at 3200 K for 4.5 ps, cooled it to 1400 K in 9 ps and then to 100 K, and relaxed it. r²SCAN at 500 eV (PAW, Γ point, dipole correction) then relaxed it for up to 12 steps, towards 0.12 eV/Å. Atoms tagged 0 stayed where the potentials put them, and those tagged 2 moved as one body. The undoped stacks' and crystalline oxides' values were calculated beforehand in the DFT code, with the same PAW files. A threshold shift is the vacuum step of a blank, which is the same stack with a layer of HfO₂, less this stack's.", "check_against_measurements": "This method missed its check: for six elements, differences between mean shifts were 0.32 V off, where 0.25 was allowed and predicting no change gives 0.44. That supports a large change's direction, and not its size. The other quantities are unchecked. No measured shift was compared for Bi. No measured shift was compared for Ca.", "limits": "There is no silicon channel, gate metal or fixed charge, and the layer was put at the interface by hand. The potentials have no explicit long-range electrostatics. PET-MAD's energies favour large dipoles more than r²SCAN's do, so it probably exaggerates differences between layers. The slab's free faces can set its gap. The melt's height is fixed by an assumed volume for each oxide, which the added thickness mostly repeats.", "note": "This is one small glass. Its step scatters from glass to glass by 0.6 to 1.2 V, depending on the layer, so only the mean of many is a prediction. A state's shares are as the DFT code divides it among the atoms, and another division would give other shares.", "zero_of_the_shifts": "The blank only adds HfO₂ to HfO₂, which should shift nothing, yet its vacuum step lies 0.26 ± 0.05 V from that of the stack with no layer, for an unknown cause. So the zero of these shifts is unsure by about that much, and those from the blank were mostly more negative than the measured ones.", "threshold_shift_of_all_cells_V": {"mean": -0.897, "standard_error": 0.081, "cells": 127, "mean_from_the_stack_with_no_layer": -0.626}, "r2SCAN": {"vacuum_step_hafnia_less_silica_eV": -1.682, "slab_gap_eV": 2.937, "highest_filled_state_shares": {"O": 0.94, "Si": 0.04, "Hf": 0.0, "Bi": 0.0, "Ca": 0.02}, "lowest_empty_state_shares": {"O": 0.44, "Si": 0.01, "Hf": 0.04, "Bi": 0.49, "Ca": 0.02}, "threshold_shift_V": 0.886, "largest_force_left_eV_per_angstrom": 0.109, "dopants": {"Bi": {"effective_coordination_number": 3.86, "oxygen_bond_angstrom": 2.191, "share_of_its_oxygens_on_Si": 0.33, "share_of_its_oxygens_on_Hf": 0.6}, "Ca": {"effective_coordination_number": 4.61, "oxygen_bond_angstrom": 2.326, "share_of_its_oxygens_on_Si": 0.67, "share_of_its_oxygens_on_Hf": 0.33}}, "Si_O_Si_bridges": 43, "oxygens_on_one_Si": 10, "O_O_bonds": 0}, "structure_from_the_learned_potentials": {"cell_angstrom": [10.5, 10.5, 29.0], "elements": "O Si O O Si O O O Si O O O Si Si O O Si O O Si Si Si O O O O O O O Si Si O O Si O Si Si O Si O O O O O O O Si O O Si O Si O Si O Si O O O Si O O O Si O O Si Si O O O O O O Hf O O Hf O Hf O Hf O O Hf O O O O O O Hf O O Hf Hf O O Hf O Hf O O O O O O Hf Hf Hf O Hf O Hf Hf O Hf O O O O Hf O O O Hf Hf O O Hf O O O Hf O O Hf O O O Hf O O O O O O O Bi Bi O Bi Ca Ca O Ca O Bi O O Ca O", "tags": "111010011110011110000000011011011100110100001000111110100110100100001011222122221211212122112121111122112111112221121122112212211222121112221221111111111111111111", "positions_angstrom": [[0.737, 8.875, 12.35], [10.038, 0.356, 15.198], [5.97, 6.182, 9.074], [5.727, 4.44, 7.296], [4.162, 8.196, 11.699], [9.86, 3.636, 5.897], [4.069, 10.345, 7.635], [7.504, 7.846, 10.38], [2.189, 0.938, 14.082], [6.91, 3.912, 9.704], [5.704, 7.934, 12.262], [3.89, 1.062, 5.293], [5.192, 7.603, 6.081], [6.292, 1.096, 10.773], [0.959, 4.975, 10.182], [3.206, 5.775, 9.086], [1.628, 6.137, 9.269], [2.062, 2.992, 5.645], [9.553, 6.292, 6.055], [6.739, 4.906, 8.454], [4.602, 10.347, 6.09], [10.162, 10.208, 6.522], [0.714, 2.523, 7.833], [4.682, 3.587, 5.208], [3.867, 2.398, 7.551], [8.14, 8.696, 12.935], [2.568, 1.357, 12.553], [0.279, 1.008, 5.725], [8.894, 2.409, 8.903], [8.478, 8.596, 9.333], [3.622, 2.554, 5.932], [1.392, 7.557, 10.065], [5.049, 1.516, 11.74], [7.106, 8.622, 11.752], [6.201, 0.14, 6.257], [4.479, 6.776, 8.924], [0.228, 7.994, 11.13], [0.282, 1.39, 10.343], [4.22, 1.172, 8.577], [3.238, 1.107, 9.88], [7.399, 4.626, 5.32], [4.439, 8.884, 5.383], [8.222, 4.952, 7.768], [5.248, 6.187, 5.286], [5.731, 1.238, 9.245], [1.017, 6.368, 7.762], [5.783, 4.693, 5.704], [9.318, 7.638, 8.39], [10.015, 6.6, 11.601], [10.471, 5.005, 11.513], [3.753, 9.738, 11.717], [3.591, 0.816, 11.444], [2.661, 9.98, 14.579], [8.778, 4.847, 6.221], [6.744, 10.11, 11.178], [7.301, 9.563, 6.76], [8.658, 9.953, 5.981], [0.532, 4.524, 12.923], [3.391, 7.369, 12.88], [10.303, 7.266, 7.146], [7.627, 1.96, 11.161], [10.142, 0.188, 8.077], [4.367, 7.405, 7.451], [8.253, 3.142, 10.181], [7.586, 9.566, 8.363], [0.325, 8.695, 6.492], [10.347, 1.604, 8.844], [0.586, 2.57, 6.217], [9.167, 4.095, 11.087], [6.732, 8.081, 6.358], [9.669, 9.08, 10.375], [4.255, 7.818, 10.14], [8.729, 9.494, 21.777], [5.23, 6.771, 21.976], [1.731, 8.245, 23.362], [7.01, 0.149, 20.14], [3.472, 1.85, 23.786], [10.477, 0.409, 22.256], [5.223, 4.242, 21.78], [10.477, 5.658, 22.263], [6.526, 1.985, 16.499], [5.232, 8.245, 23.367], [3.518, 8.098, 19.874], [1.844, 5.478, 18.167], [6.978, 0.407, 22.263], [5.6, 8.764, 14.923], [6.976, 1.847, 23.791], [8.704, 10.476, 18.122], [10.48, 9.54, 23.729], [1.728, 6.771, 21.974], [1.775, 0.271, 18.118], [8.696, 3.942, 19.665], [1.727, 1.521, 21.97], [7.182, 6.644, 16.025], [8.724, 2.994, 23.367], [1.84, 9.392, 19.644], [3.511, 0.088, 20.181], [5.17, 5.404, 18.137], [7.096, 1.274, 18.324], [5.375, 0.156, 18.1], [1.724, 2.993, 23.363], [6.983, 9.541, 23.739], [10.346, 6.135, 16.256], [3.561, 2.997, 19.303], [3.48, 7.101, 23.786], [6.971, 5.432, 20.115], [1.393, 2.887, 17.867], [6.882, 6.719, 18.39], [10.44, 1.416, 18.419], [3.485, 6.709, 18.431], [10.476, 1.846, 23.787], [3.478, 5.658, 22.261], [8.729, 6.772, 21.975], [5.179, 4.142, 19.715], [1.696, 4.043, 19.586], [8.727, 1.524, 21.974], [0.2, 6.8, 18.285], [8.648, 3.696, 14.982], [3.482, 9.543, 23.738], [10.481, 7.099, 23.79], [8.766, 2.538, 18.207], [8.766, 9.159, 19.66], [5.235, 9.492, 21.781], [5.228, 1.52, 21.977], [6.724, 2.869, 19.573], [8.731, 8.245, 23.364], [6.977, 5.656, 22.264], [1.847, 8.008, 17.986], [10.365, 5.411, 19.87], [3.477, 0.407, 22.26], [6.968, 4.289, 23.741], [1.734, 9.492, 21.776], [10.486, 0.147, 20.084], [5.224, 2.995, 23.366], [3.443, 7.256, 15.84], [8.755, 7.628, 18.143], [5.205, 9.399, 19.675], [8.718, 4.244, 21.783], [6.982, 7.097, 23.792], [1.724, 4.242, 21.78], [8.605, 5.32, 16.118], [10.47, 4.289, 23.737], [3.473, 4.292, 23.738], [0.09, 8.169, 19.813], [10.203, 9.279, 15.357], [0.005, 2.886, 19.951], [0.5, 0.961, 13.945], [5.188, 7.972, 17.954], [7.163, 2.232, 14.6], [3.149, 1.791, 17.446], [6.929, 8.143, 19.823], [4.094, 9.304, 16.277], [1.4, 8.041, 14.3], [0.593, 3.405, 14.803], [8.491, 0.58, 14.629], [9.911, 0.257, 11.945], [8.241, 5.052, 17.996], [4.949, 6.822, 14.373], [3.462, 5.426, 20.143], [10.382, 1.402, 16.34], [7.967, 8.728, 15.118], [2.54, 2.131, 15.113]]}, "structure_after_r2SCAN": {"cell_angstrom": [10.5, 10.5, 29.0], "elements": "O Si O O Si O O O Si O O O Si Si O O Si O O Si Si Si O O O O O O O Si Si O O Si O Si Si O Si O O O O O O O Si O O Si O Si O Si O Si O O O Si O O O Si O O Si Si O O O O O O Hf O O Hf O Hf O Hf O O Hf O O O O O O Hf O O Hf Hf O O Hf O Hf O O O O O O Hf Hf Hf O Hf O Hf Hf O Hf O O O O Hf O O O Hf Hf O O Hf O O O Hf O O Hf O O O Hf O O O O O O O Bi Bi O Bi Ca Ca O Ca O Bi O O Ca O", "tags": "111010011110011110000000011011011100110100001000111110100110100100001011222122221211212122112121111122112111112221121122112212211222121112221221111111111111111111", "positions_angstrom": [[0.584, 8.982, 12.334], [9.746, 1.132, 14.838], [5.964, 6.174, 9.088], [5.727, 4.44, 7.296], [4.065, 8.334, 11.607], [9.86, 3.636, 5.897], [4.069, 10.345, 7.635], [7.471, 7.851, 10.401], [1.94, 1.482, 13.827], [6.907, 3.916, 9.707], [5.597, 8.015, 12.222], [3.89, 1.062, 5.293], [5.192, 7.603, 6.081], [6.302, 1.114, 10.749], [0.898, 5.026, 10.123], [3.197, 5.803, 9.134], [1.619, 6.192, 9.273], [2.062, 2.992, 5.645], [9.553, 6.292, 6.055], [6.739, 4.906, 8.454], [4.602, 10.347, 6.09], [10.162, 10.208, 6.522], [0.714, 2.523, 7.833], [4.682, 3.587, 5.208], [3.867, 2.398, 7.551], [8.018, 8.721, 13.001], [2.582, 1.738, 12.373], [0.279, 1.008, 5.725], [8.897, 2.426, 8.876], [8.446, 8.577, 9.328], [3.622, 2.554, 5.932], [1.378, 7.61, 10.08], [5.079, 1.59, 11.713], [7.043, 8.642, 11.758], [6.201, 0.14, 6.257], [4.479, 6.776, 8.924], [0.176, 8.067, 11.106], [0.255, 1.412, 10.348], [4.22, 1.172, 8.577], [3.221, 1.212, 9.838], [7.399, 4.626, 5.32], [4.439, 8.884, 5.383], [8.222, 4.952, 7.768], [5.248, 6.187, 5.286], [5.737, 1.224, 9.228], [1.017, 6.368, 7.762], [5.783, 4.693, 5.704], [9.318, 7.638, 8.39], [9.905, 6.677, 11.475], [10.429, 5.106, 11.448], [3.692, 9.893, 11.654], [3.58, 0.974, 11.395], [2.295, 10.487, 14.329], [8.778, 4.847, 6.221], [6.771, 10.144, 11.173], [7.301, 9.563, 6.76], [8.658, 9.953, 5.981], [0.565, 4.749, 12.847], [3.232, 7.569, 12.769], [10.303, 7.266, 7.146], [7.649, 1.97, 11.124], [10.142, 0.188, 8.077], [4.367, 7.405, 7.451], [8.272, 3.162, 10.154], [7.586, 9.566, 8.363], [0.325, 8.695, 6.492], [10.347, 1.604, 8.844], [0.586, 2.57, 6.217], [9.146, 4.126, 11.094], [6.732, 8.081, 6.358], [9.614, 9.129, 10.336], [4.247, 7.912, 10.067], [8.369, 10.517, 21.326], [4.869, 7.794, 21.525], [1.37, 9.268, 22.911], [6.674, 1.168, 19.68], [3.111, 2.872, 23.334], [10.116, 1.432, 21.804], [4.862, 5.265, 21.328], [10.116, 6.681, 21.811], [6.298, 2.756, 15.904], [4.871, 9.268, 22.915], [3.15, 9.119, 19.37], [1.43, 6.433, 17.728], [6.617, 1.43, 21.812], [5.285, 9.364, 14.543], [6.615, 2.87, 23.34], [8.346, 11.482, 17.653], [10.119, 10.563, 23.278], [1.367, 7.794, 21.523], [1.361, 1.18, 17.685], [8.358, 4.925, 19.234], [1.366, 2.544, 21.519], [6.822, 7.434, 15.756], [8.363, 4.017, 22.916], [1.443, 10.328, 19.206], [3.138, 1.11, 19.69], [4.818, 6.37, 17.674], [6.764, 2.272, 17.824], [5.034, 1.157, 17.676], [1.364, 4.016, 22.912], [6.622, 10.564, 23.288], [10.037, 7.179, 15.786], [3.18, 3.99, 18.982], [3.119, 8.124, 23.334], [6.636, 6.407, 19.65], [1.077, 3.817, 17.399], [6.559, 7.69, 17.986], [10.083, 2.396, 17.983], [3.088, 7.686, 17.939], [10.116, 2.869, 23.336], [3.117, 6.681, 21.81], [8.368, 7.794, 21.524], [4.804, 5.15, 19.275], [1.342, 5.024, 19.15], [8.366, 2.547, 21.522], [-0.261, 7.752, 17.918], [8.466, 4.549, 14.678], [3.121, 10.566, 23.286], [10.12, 8.121, 23.339], [8.425, 3.551, 17.75], [8.377, 10.191, 19.219], [4.874, 10.515, 21.33], [4.867, 2.543, 21.526], [6.339, 3.89, 19.027], [8.37, 9.268, 22.912], [6.616, 6.679, 21.813], [1.386, 8.941, 17.579], [10.039, 6.411, 19.544], [3.116, 1.43, 21.809], [6.607, 5.312, 23.289], [1.373, 10.515, 21.325], [10.098, 1.15, 19.646], [4.863, 4.018, 22.914], [3.141, 8.047, 15.739], [8.356, 8.728, 17.648], [4.863, 10.384, 19.234], [8.358, 5.267, 21.331], [6.621, 8.12, 23.34], [1.364, 5.265, 21.329], [8.366, 6.238, 15.663], [10.109, 5.312, 23.285], [3.112, 5.315, 23.286], [-0.332, 9.147, 19.41], [9.865, 10.089, 15.17], [-0.345, 3.877, 19.505], [0.294, 1.543, 13.605], [4.906, 8.944, 17.583], [7.069, 3.08, 14.053], [2.893, 2.584, 17.234], [6.594, 9.126, 19.433], [3.866, 10.152, 15.811], [1.0, 8.583, 14.448], [0.496, 4.073, 14.861], [8.248, 1.3, 14.134], [9.688, 0.338, 11.867], [8.227, 6.156, 17.617], [4.694, 7.302, 14.37], [3.1, 6.448, 19.686], [9.984, 2.282, 15.906], [7.644, 9.544, 15.029], [2.328, 2.625, 14.898]]}, "run_times": ["melt and quench of 2 cells with the learned potential PET-MAD, 64 runs (162 atoms): 3,067 to 6,773 s each on 4 vCPUs (AMD EPYC, Intel Xeon).", "r²SCAN relaxation, 128 runs (162 atoms): 112 to 903 s each on 16 vCPUs (AMD EPYC, Intel Xeon).", "HSE06 single point, 4 runs (162 atoms): 463 to 796 s each on 16 vCPUs (AMD EPYC)."]}